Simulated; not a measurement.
{"formula": "Cu2OSe", "space_group": "Cmcm", "property": "plasma frequency and Fermi velocity", "method": {"name": "r²SCAN", "program": "The DFT code and BoltzTraP2 26.3.1", "known_error": "In our tests on 28 metals, its plasma frequencies missed the measured ones by 13% in the median and were mostly too high, most of all in the magnets Fe and FeSn, at 1.7 and 2.6 times the measured."}, "notes": ["BoltzTraP2 interpolated the bands from 352 irreducible k-points. The sums over the Fermi surface are at 300 K, without spin–orbit coupling. The plasma frequency is Drude's, unscreened. All electrons are taken to have one mean free path λ, which isn't calculated. Correlations that make electrons heavier are left out.", "The remaining notes are on the crystal's structure and ground state.", "r²SCAN binds monovalent Cu in oxides too weakly against divalent Cu and the metal, by about 0.1 eV for each Cu atom in our test against measurement. So it makes Cu₂O unstable against CuO and Cu, though the real one is stable."], "values": {"plasma_frequency_eV": 3.5, "rms_fermi_velocity_1e5_m_per_s": 3.87, "resistivity_times_mean_free_path_1e-16_ohm_m2": 16.5, "lowest_plasma_frequency_eV": 2.46, "highest_plasma_frequency_eV": 4.27, "resistivity_times_mean_free_path_along_best_axis_1e-16_ohm_m2": 11.7, "resistivity_times_mean_free_path_along_worst_axis_1e-16_ohm_m2": 29.2}, "structure": {"cell": {"a": 3.188, "b": 11.495, "c": 6.052}, "sites": [["Cu", "4a", 0, 0, 0], ["Cu", "4c", 0, 0.2982, 0.25], ["O", "4c", 0, 0.9032, 0.25], ["Se", "4c", 0, 0.6452, 0.25]], "relaxed_in": "r²SCAN", "starting_structure": "a calculated one from the Open Quantum Materials Database"}, "ground_state": {"method": "r²SCAN", "program": "dft", "energy_above_hull_meV_per_atom": 88, "magnetic_order": "none"}, "notes_on_the_results": {"notes": ["The plasma frequency is 4.27 eV along a, 3.52 along b and 2.46 along c, with a root mean square of 3.50. On their own k-mesh, these sums have 0.43 states per eV and atom at the Fermi level.", "The resistivity times λ is 11.7 × 10⁻¹⁶ Ω m² along a, 15.9 along b and 29.2 along c, with a harmonic mean of 16.5.", "The remaining notes are on the crystal's structure and ground state.", "The crystal's relaxation began in space group Pnma with 16 atoms in the primitive cell, and ended within 0.03 Å of the higher symmetry of space group Cmcm."]}, "run_times": {"this_property": ["r²SCAN single point with band energies (8 atoms, 400 k-points, bands at 133 k-points): 20 s on 4 vCPUs (AMD EPYC).", "r²SCAN single point with band energies, 2 runs (8 atoms, 400 k-points): 12 s (bands at 352 k-points) and 15 s (bands at 320 k-points) on 16 vCPUs (AMD EPYC).", "BoltzTraP2, band interpolation and Boltzmann transport, 2 runs (8 atoms, 4 bands): 3 s (133 irreducible k-points) and 3 s (352 irreducible k-points) on 4 vCPUs (AMD EPYC).", "Together these used 8.9 vCPU-minutes."]}}